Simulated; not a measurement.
{"formula": "CoNi5As", "space_group": "P4/mmm", "property": "Bader charges", "method": {"name": "r²SCAN, with Bader's analysis of the density", "program": "our DFT code", "known_error": "In our tests on over 100 crystals, our DFT code's and VASP's mean charges of an element differed by 0.01 e in the median, and by about 0.3 e at most, in perchlorates, where our DFT code's match a calculation with all the electrons."}, "notes": ["Sites are numbered by element in the order of the structure's list, and are given only where an element's atoms differ by 0.05 e or more.", "A Bader charge is not an oxidation state: in a salt it's usually smaller, and in an alloy it also counts how the atoms share the space.", "Our own script averages the atoms' charges, and gives any maximum of the density on a bond between two like atoms of a non-metal or metalloid to those atoms.", "Electrons between the atoms, as in an electride, count as an atom's unless the density has a maximum there.", "The remaining notes are on the crystal's structure and ground state.", "r²SCAN puts the magnetic metals Cr, Fe and Co too low in energy beside many of their compounds, so one that has been made can seem unstable, most of all where that element is among its competing phases.", "r²SCAN can give a metal moments that are too large, or that the real one lacks, and can choose the wrong order."], "structure": {"cell": {"a": 3.552, "c": 6.506}, "sites": [["Co", "1a", 0, 0, 0], ["Ni", "1c", 0.5, 0.5, 0], ["Ni", "4i", 0, 0.5, 0.2656], ["As", "1d", 0.5, 0.5, 0.5]], "relaxed_in": "r²SCAN", "starting_structure": "a calculated one from the Alexandria database"}, "values": {"mean_charges_e": {"Co": 0.29, "Ni": -0.01, "As": -0.23}, "charges_of_unlike_sites_e": {"Ni1": -0.05, "Ni2": 0.0}, "mean_basin_volumes_Å3": {"Co": 10.6, "Ni": 11.2, "As": 15.3}}, "ground_state": {"method": "r²SCAN", "program": "our DFT code", "energy_above_hull_meV_per_atom": 65, "magnetic_order": "antiferromagnetic"}, "run_times": {"this_property": ["Our DFT code, r²SCAN single point with Bader charges (14 atoms, 588 k-points, spin-polarised): 38 s on 16 vCPUs (AMD EPYC)."]}}